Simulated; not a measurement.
{"formula": "WMoS4", "space_group": "Cmm2", "property": "point defect", "of": {"defect": "W vacancy"}, "method": {"name": "HSE06 supercell at one k-point, with the atoms held where r²SCAN+rVV10 left them after a search in PBEsol, and corrected for its size", "program": "VASP 6.6.1, with our DFT code for the band gap and the permittivities, and pydefect 0.10.1 for the correction", "known_error": "This sort of defect wasn't checked systematically, but donors' levels deeper than 0.1 eV were 0.3 eV from measured ones on average, and anion vacancies' 0.5 eV."}, "notes": ["Charges from +2 to −4 were calculated, in a supercell of 48 atoms whose images lie 9.6 Å apart. There, at one mean-value k-point, away from Γ, VASP relaxed 45 defect structures with PBEsol, and then, with r²SCAN+rVV10, the best at each charge that the defect held. A relaxation stops, often at its first step in the second functional, once it is predicted to gain under 4 meV more in the first or 8 meV in the second, and that gain is counted. One that runs out of steps may have up to 50 meV left. The size correction (after Kumagai and Oba) uses a static permittivity of 5.3 to 14.0 by axis.", "Each charge's spin was chosen at a k-point that splits degenerate levels, and in PBEsol unless another came close there, so a higher one may be the true one."], "caution": "Some of these results are doubtful; see the notes after them.", "values": {"host_band_gap_eV": 1.53, "stable_charges": null, "transition_levels": [{"charges": "0/-1", "above_valence_band_eV": 0.07, "below_conduction_band_eV": 1.47}, {"charges": "-1/-2", "above_valence_band_eV": null, "below_conduction_band_eV": null}, {"charges": "-2/-3", "above_valence_band_eV": null, "below_conduction_band_eV": null}]}, "structure": {"cell": {"a": 3.179, "b": 12.644, "c": 5.488}, "sites": [["W", "2a", 0, 0, 0], ["Mo", "2b", 0, 0.5, 0.4978], ["S", "4e", 0, 0.1233, 0.3318], ["S", "4e", 0, 0.3769, 0.833]], "relaxed_in": "r²SCAN+rVV10", "starting_structure": "a calculated one from the Open Quantum Materials Database"}, "ground_state": {"method": "r²SCAN+rVV10", "program": "our DFT code", "energy_above_hull_meV_per_atom": 3, "magnetic_order": "none"}, "notes_on_the_results": {"notes": ["VASP then ran HSE06 on five of the defect's structures and on the perfect cell, with the atoms held. Those are the states that were stable in r²SCAN or might become so, and the hybrid hasn't tested any other charge. The valence-band top is the perfect cell's highest level, moved by r²SCAN's step from its k-point to the true top, and the gap of 1.5 eV is HSE06's by our DFT code. These values leave out spin–orbit coupling, which narrows the ground state's gap by 0.05 eV.", "The study in r²SCAN has these doubts. A separate search, for the crystal's doping limits, found this defect lower, with a formation energy at the valence-band top of 6.56 eV at a charge of −3. So which charges are stable isn't settled, nor is any level or energy that this undercuts. The closed shell at a charge of −4 didn't come out stable, but may be, since in r²SCAN the size correction and the valence-band top's move to HSE06's come to over two thirds of its level's height. The hybrid ran only on its structures, so a level beside a charge of −2 and −3 isn't settled here either.", "As the Fermi level rises through the gap, the defect's charge seems to go from 0 to −1, then −2, then −3. (0/−1) lies 0.07 eV above the valence-band top and 1.47 eV below the conduction-band bottom. (−1/−2) isn't settled, and came out 1.11 eV above the valence-band top and 0.42 eV below the conduction-band bottom. (−2/−3) isn't settled, and came out 1.53 eV above the valence-band top and 0.01 eV below the conduction-band bottom. No positive state was found to be stable in the gap.", "Counting from the valence-band top, the study from r²SCAN+rVV10's energies, in the same gap, has (0/−1) at 0.51 eV; (−1/−2) at 0.72 eV; (−2/−3) at 1.51 eV. Not all of that study's levels are settled.", "At a charge of −3, with three unpaired electrons and 81% of the atoms' spin on four Mo and two W, its 6 nearest S (at first 2.40 Å away) move about 0.05 Å outwards. At a charge of −2, with two unpaired electrons and 71% of the atoms' spin on four Mo, its 6 nearest S (at first 2.40 Å away) move about 0.05 Å outwards. At a charge of −1, with one unpaired electron and 56% of the atoms' spin on two Mo, its 6 nearest S (at first 2.40 Å away) move by up to 0.1 Å outwards and 0.6 Å inwards, and two S have formed a bond of 2.04 Å. At a charge of 0, its 6 nearest S (at first 2.40 Å away) move by up to 0.2 Å outwards.", "At a charge of −2 or above, the vacancy's holes can bond the anions around it in many ways. So further starting structures brought those anions together, or moved one towards the empty site. The most promising new structures, if any, were also relaxed in r²SCAN+rVV10, and count where it finds them clearly lower. A still lower one isn't ruled out. That near the conduction-band bottom, and at so high a charge, (−2/−3) may not lie in the gap at all, given the error of the correction for the cell's size.", "In r²SCAN another spin lay about as low at a charge of −2 and −3. The hybrid wasn't run with that spin, so such a charge may be more stable than it seems here.", "The remaining notes are on the crystal's structure and ground state.", "At its size, the gap in r²SCAN+rVV10 is typically 20 to 40% too narrow, by our tests, and can be under half the real one."]}, "run_times": {"this_property": ["Our DFT code, r²SCAN single point, 2 runs (6 atoms): 5 s (120 k-points) and 9 s (360 k-points) on 4 vCPUs (AMD EPYC).", "Our DFT code, r²SCAN single point with band energies, 4 runs (6 atoms): from 6 s (120 k-points, bands at 35 k-points) to 8 s (162 k-points, bands at 4 k-points) on 4 vCPUs (AMD EPYC), summing to 30 s.", "Our DFT code, HSE06 single point with band energies (6 atoms, 162 k-points, bands at 3 k-points): 60 s on 16 vCPUs (AMD EPYC).", "Our DFT code, r²SCAN DFPT Γ-point phonons, permittivity and Born charges with their ground state (6 atoms, 160 k-points, further k-points of its own for the field's response): 25 s on 16 vCPUs (AMD EPYC).", "pydefect, finite-size charge corrections, 45 runs: 2 to 4 s each on 4 vCPUs, summing to 1.9 min.", "Its runs, timed or not, include those on the perfect crystal, and the semilocal search for the defect's structures."]}}